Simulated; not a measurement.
{"formula": "YAgZn2", "space_group": "Cmcm", "property": "orbital make-up of the electronic states", "method": {"name": "r²SCAN, with Löwdin's projections of the states", "program": "our DFT code", "known_error": "In our tests on 61 crystals, our DFT code and VASP agreed within 0.05 eV on a centre and 1 point on a share nine times in ten, but another choice of orbitals often changes a share by 10 to 60% of itself, and typically moves a centre by 0.1 eV, or by 0.3 for an early metal's d and 0.7 for a metal's p."}, "notes": ["Our DFT code projects the states on free atoms' orbitals, made orthogonal by Löwdin's method, and our own script averages over energy, so counts and shares are approximate.", "A shell's centre is the mean energy of the middle 80% of its filled states, over all its element's atoms, and its marks are the means around their 10% and 90% points. Its count includes its share of the bonds, so a formally empty shell has one too.", "In our tests against measurement (in arXiv:1505.05245 and arXiv:2007.11150), r²SCAN put the d states of Zn and Cd 1.6 to 3.2 eV too high.", "Energies are from the Fermi level, and states are counted down to −12 eV, or −17 for Y 4d and Zn 3d. A shell may have gaps between its marks, so its centre is a mean and needn't be a level. Weight in a distant band can pull a mark far out, and the centre too.", "Densities of states are of both spins, and are converged to about 5%, except beside narrow peaks and in dips. Those at the Fermi level are averaged over about 0.1 eV, so beside a steep edge they take in its tail.", "The d shell of Y is wide enough to take in part of the neighbours' states, so its weight in the filled states and at the Fermi level can be too high."], "caution": "Some of these results are doubtful; see the notes after them.", "structure": {"cell": {"a": 4.551, "b": 10.073, "c": 6.619}, "sites": [["Y", "4c", 0, 0.0952, 0.25], ["Ag", "4c", 0, 0.7979, 0.25], ["Zn", "8f", 0, 0.3813, 0.0606]], "relaxed_in": "r²SCAN", "starting_structure": "a calculated one from the Alexandria database"}, "values": {"filled_shells": {"Y 4d": {"electrons_per_atom": 2.5, "centre_eV": -2.04, "lower_mark_eV": -6.1, "upper_mark_eV": -0.2}, "Ag 4d": {"electrons_per_atom": 9.8, "centre_eV": -5.28, "lower_mark_eV": -6.3, "upper_mark_eV": -4.6}, "Zn 3d": {"electrons_per_atom": 10.0, "centre_eV": -7.37, "lower_mark_eV": -7.8, "upper_mark_eV": -6.8}}, "states_at_the_fermi_level_per_eV_per_atom": 0.66, "mean_states_per_eV_per_atom_in_ranges_from_the_fermi_level": {"−1.5 to 0 eV": 0.47, "−0.3 to 0 eV": 0.66, "0 to 0.3 eV": 0.68, "0 to 1.5 eV": 0.41}, "shares_at_the_fermi_level_percent": {"Y 4d": 54, "Ag 4d": 2, "Zn 3d": 1, "the rest": 44}, "states_at_the_fermi_level_per_eV_per_atom_of_its_element": {"Y 4d": 1.41, "Ag 4d": 0.053, "Zn 3d": 0.012}}, "ground_state": {"method": "r²SCAN", "program": "our DFT code", "energy_above_hull_meV_per_atom": 47, "magnetic_order": "none"}, "notes_on_the_results": {"notes": ["Within 1.5 eV of the Fermi level the density of states, per eV and atom and averaged over about 0.1 eV, is highest (0.69) at +0.20 eV. It stays above half of that from −1.03 to +0.53 eV. Within 1.5 eV of the Fermi level it is lowest (0.28) at +0.65 eV.", "The rest of the states lies in shells that aren't named, such as most elements' outer s, or in no orbital, as between the atoms. At the Fermi level it is so large that the named shells are a poor description. Most metals' empty p shells aren't projected on, so their neighbours' counts and shares take in part of that weight."]}, "run_times": {"this_property": ["Our DFT code, r²SCAN single point with density of states (8 atoms, 486 k-points, 2,560-point k-mesh for the density of states): 23 s on 16 vCPUs (AMD EPYC)."]}}